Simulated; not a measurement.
{"step": "Ni(iPr-amd)* + H* → Ni* + HiPr-amd*", "abbreviations": {"HiPr-amd": "N,N'-diisopropylacetamidine, C8H18N2", "iPr-amd": "N,N'-diisopropylacetamidinate, C8H17N2"}, "face": "Ni₂Al₃(10-11)", "about": "Part of a network of reactions for the thermal atomic layer deposition of Ni2Al3 on itself. The slab was cut from the crystal at rev-vdW-DF2's lattice (a = 4.023, c = 4.895 Å), and is 8.5 Å thick, with its lowest 56% of atoms held and Al outermost. In rev-vdW-DF2 it had the lowest surface energy of 27 endings of 9 low-index faces that aren't polar, each in its smallest cell, at chemical potentials midway between those of the film's equilibria with its two neighbouring solids. In rev-vdW-DF2's tests of this slab with Cl, CO and an adatom, a finer k-mesh than the energies' moved an energy of adsorption by up to 0.01 eV (0.9%), a wider cell (where the site was the same) by 0.01 eV (0.9%), and more held layers by 0.04 eV (2.9%), where the percentages are of those energies' mean size.", "method": "Plane-wave PAW DFT in our DFT code. rev-vdW-DF2 made the structures and vibrations, from starts that learned potentials proposed, and r²SCAN+rVV10, optB88-vdW and RPBE are single points on those structures. optB88-vdW is close kin to rev-vdW-DF2, so their agreement shows little, and RPBE has no dispersion, so it binds large fragments too weakly. A star marks what is adsorbed. Each fragment is alone in its cell on a clean face, where a film that grows is crowded and rough. Energies are electronic, with no zero-point energy unless they say so. The slab is Al96Ni48, with its lowest 80 atoms held, in a cell of 1.93 nm² by 27.5 Å, with a dipole correction. Its k-mesh is 2×2 shifted for structures and 3×3 for energies, which are extrapolated from a Gaussian smearing of 0.2 eV. Each energy had a search for lower electronic states. rev-vdW-DF2's also tested for a magnet, and the other methods have spin only where it found one. Wavenumbers are with the slab held still, so by the reduced mass the stretch of a bond to one of its atoms is too low, by up to about half where that atom is much the lighter. Reactants and products are each at their lowest found, and apart, from runs that aren't among those timed here. Atoms count as bonded within 1.22 times the sum of their covalent radii plus 0.1 Å, and hollows of different stacking aren't told apart.", "search": "The learned potential PET-MAD began 64 scans, and refined the lowest, which it also tried at 24 other places. Another learned potential climbed from 32 copies of the lowest tops. DFT tried 3 of the lowest paths, and a lower one may exist. Moves between sites and conformers are taken to be faster than the step. One calculator jumped between all these structures, which is the likely cause of any warning on its trajectory's energy.", "known_errors": ["Against 15 barriers of small molecules on Ru, Rh, Ir and NiAl, derived from measurements (three are those of functionals that match molecular beams, one of them RPBE), the mean absolute error was 0.41 eV (46% of the mean size) in rev-vdW-DF2, 0.50 (55%) in r²SCAN+rVV10, 0.35 (39%) in optB88-vdW and 0.16 (18%) in RPBE. On average rev-vdW-DF2 put the 7 from the gas 0.56 eV (77%) too low, the 5 splittings on the surface 0.29 eV (31%) too low and the 3 recombinations 0.28 eV (22%) too high. In rev-vdW-DF2, 29 differences between them of over 0.2 eV (0.87 on average) were 58% off, and 86% had the right sign. So rev-vdW-DF2 missed our pass mark (0.2 eV and 25%, with differences under 50% off and 85% right in sign). RPBE met it. Trends between faces are barely tested. No measured case had a halogen, a precursor or a large ligand, or was on Mo or a silicide.", "In all 26 whole reactions that were checked against tabulated enthalpies (of metal halides, carbonyls and RuO₄), all four methods put the way from the gaseous precursor to the film too far uphill, by a mean 1.6 to 1.9 eV a molecule (47% to 57% of the mean size). Their spread doesn't show this error, and how it's shared among the steps is unknown.", "A random 162 steps were searched again on PET-MAD alone, about three times as hard and from another seed. In rev-vdW-DF2 its top was over 0.1 eV lower (about 14% of a typical barrier) in 24, and that much higher in 11. Only 10 of the lower ones were converged saddles that lead to the products, and those were at most 0.5 eV lower.", "As a test of the program alone, VASP made r²SCAN+rVV10 single points on the same structures for 1099 steps of smaller fragments without spin. Its barriers differed from our DFT code's by a mean 0.004 eV (0.6% of their mean size), and by at most 0.03."], "outcome": "The top is a saddle that was converged on DFT's forces, with a negative curvature along its mode. DFT relaxations from its two sides gave the structures before and after it. Those could stop at 0.05 eV/Å, so either may be a shelf and no true minimum.", "top_above_the_reactants_eV": {"rev-vdW-DF2": 1.74, "r²SCAN+rVV10": 1.93, "optB88-vdW": 1.83, "RPBE": 1.8, "range": "0.19 eV, 10% of their mean size (0.19 eV without RPBE)"}, "reaction_energy_eV": {"rev-vdW-DF2": 0.46, "r²SCAN+rVV10": 0.59, "optB88-vdW": 0.5, "RPBE": 0.58, "range": "0.13 eV, 24% of their mean size (0.13 eV without RPBE)", "signs": "agree"}, "rates": {"about": "By transition-state theory, at kT/h over the highest in free energy of the top and the two sides, with no tunnelling, diffusion or count of equivalent paths. Where two fragments meet, a constant is per site, and is to be multiplied by both coverages. The adsorbate's atoms vibrate harmonically on a rigid slab, with imaginary modes and those under 50 cm⁻¹ raised to that, which understates the entropy of what is loosely bound.", "°C": [200, 300, 400], "forward": {"rev-vdW-DF2_zero_point_change_to_the_top_eV": -0.04, "rev-vdW-DF2_prefactor_over_the_top_at_300_°C_per_s": "7.6e+12", "log10_rate_constant_per_s": {"rev-vdW-DF2": [-5.2, -2.1, 0.2], "r²SCAN+rVV10": [-7.2, -3.7, -1.2], "optB88-vdW": [-6.1, -2.8, -0.4], "RPBE": [-5.9, -2.6, -0.3], "range": [2.0, 1.6, 1.4], "range_without_RPBE": [2.0, 1.6, 1.4]}}, "backward": {"rev-vdW-DF2_zero_point_change_to_the_top_eV": -0.19, "rev-vdW-DF2_prefactor_over_the_top_at_300_°C_per_s": "1.1e+14", "log10_rate_constant_per_s": {"rev-vdW-DF2": [2.3, 4.4, 5.9], "r²SCAN+rVV10": [1.7, 4.0, 5.5], "optB88-vdW": [1.8, 4.0, 5.6], "RPBE": [2.9, 4.9, 6.4], "range": [1.2, 0.9, 0.9], "range_without_RPBE": [0.6, 0.4, 0.4]}}}, "in_rev-vdW-DF2": {"apart": {"Ni(iPr-amd)*": "Ni to 4 Al; N to 1 Al (×2)", "H*": "H to 1 Al", "Ni*": "Ni to 4 Al", "HiPr-amd*": "C to 1 Al; N to 2 Al; N to 1 Al"}, "along_the_path": {"before": {"eV_against_the_top_on_the_structures_mesh": -1.5, "parting_Ni1–N7_Å": 2.15, "forming_N7–H29_Å": 3.21, "bonded": "Ni to 4 Al; N to 1 Al (×2); H to 1 Al"}, "top": {"eV_against_the_top_on_the_structures_mesh": 0.0, "parting_Ni1–N7_Å": 3.11, "forming_N7–H29_Å": 1.33, "bonded": "Ni to 4 Al; N to 1 Al (×2); H to 1 Al"}, "after": {"eV_against_the_top_on_the_structures_mesh": -0.48, "parting_Ni1–N7_Å": 3.64, "forming_N7–H29_Å": 1.04, "bonded": "Ni to 4 Al; N to 1 Al"}}, "at_the_top": {"bonds_to_the_slab_Å": {"Ni1–Al(s)": [2.29, 2.34, 2.37, 2.42], "N7–Al(s)": [2.18], "N18–Al(s)": [1.98], "H29–Al(s)": [1.96]}, "own_bonds_Å": {"C2–C6": 1.5, "C6–N7": 1.38, "N7–C8": 1.51, "C8–C10": 1.53, "C8–C14": 1.53, "C6–N18": 1.33, "N18–C19": 1.49, "C19–C21": 1.53, "C19–C25": 1.53, "N7–H29": 1.33}, "bader_charge_e": -2.82, "bader_charges_e": {"Ni1": -1.81, "C2": 0.02, "C6": 0.94, "N7": -1.18, "C8": 0.29, "C10": 0.01, "C14": 0.01, "N18": -1.34, "C19": 0.3, "C21": 0.01, "C25": 0.02}, "work_function_eV": {"clean": 3.88, "with_it": 3.2}, "largest_move_of_a_slab_atom_Å": 0.36, "wavenumbers_cm-1": "1330i 41 53 59 74 102 120 133 145 150 158 160 169 182 199 206 225 249 267 280 307 341 392 403 420 438 490 560 570 688 744 786 842 881 900 908 930 932 943 973 998 1018 1041 1108 1112 1115 1121 1148 1162 1283 1300 1309 1329 1341 1345 1353 1362 1369 1395 1407 1418 1425 1430 1436 1441 1447 1450 1457 1461 1482 2696 2855 2880 2929 2937 2938 2964 2979 2990 3000 3001 3011 3013 3023 3024 3068 3108", "structure_Å": "Ni1 0.00 0.00 1.42; C2 -3.24 0.90 4.36; H3 -4.21 0.69 4.79; H4 -2.85 1.81 4.83; H5 -2.56 0.08 4.62; C6 -3.32 1.06 2.86; N7 -2.39 1.83 2.19; C8 -1.27 2.51 2.93; H9 -0.69 2.93 2.09; C10 -1.68 3.73 3.76; H11 -2.10 3.49 4.75; H12 -2.41 4.34 3.21; H13 -0.79 4.36 3.93; C14 -0.33 1.58 3.69; H15 0.69 2.00 3.70; H16 -0.27 0.55 3.23; H17 -0.64 1.41 4.73; N18 -4.30 0.50 2.15; C19 -5.27 -0.44 2.78; H20 -5.77 -0.89 1.90; C21 -4.64 -1.64 3.50; H22 -5.37 -2.47 3.51; H23 -3.74 -1.99 2.97; H24 -4.37 -1.44 4.55; C25 -6.40 0.25 3.56; H26 -6.83 1.06 2.95; H27 -7.20 -0.49 3.75; H28 -6.08 0.66 4.52; H29 -2.88 2.89 1.57; Al(s) 0.96 1.61 -0.02; Al(s) -1.13 -1.51 0.04; Al(s) -1.75 1.17 0.22; Al(s) 1.54 -1.05 0.08; Al(s) -4.58 0.65 0.20; Al(s) -2.56 4.09 0.04"}}, "notes": ["Whatever has over nine atoms other than H is in a wider cell than the rest. Each energy is taken against its own cell's clean slab."], "run_times": ["a search for a fragment's poses with the learned potential PET-MAD (172 atoms): 1,647 s on 16 vCPUs (Intel Xeon).", "a search for a step's saddles with the learned potential PET-MAD (173 atoms): 7,366 s on 16 vCPUs (Intel Xeon).", "rev-vdW-DF2 search for a saddle and its ends in our DFT code, with the learned potential PET-MAD choosing the steps, 2 runs (173 atoms): 1,305 to 12,774 s each on 16 vCPUs (Intel Xeon).", "rev-vdW-DF2 relaxation of a slab in our DFT code (144 atoms): 128 s on 16 vCPUs (Intel Xeon).", "rev-vdW-DF2 single point on a slab in our DFT code, with a search for lower electronic states, 2 runs (144 atoms): 99 to 707 s each on 16 vCPUs (AMD EPYC, Intel Xeon).", "r²SCAN+rVV10 single point on a slab in our DFT code, with a search for lower electronic states, 2 runs (144 to 173 atoms): 290 to 380 s each on 16 vCPUs (AMD EPYC, Intel Xeon).", "optB88-vdW single point on a slab in our DFT code, with a search for lower electronic states, 2 runs (144 to 173 atoms): 93 to 102 s each on 16 vCPUs (AMD EPYC).", "RPBE single point on a slab in our DFT code, with a search for lower electronic states, 2 runs (144 to 173 atoms): 76 to 129 s each on 16 vCPUs (AMD EPYC, Intel Xeon).", "searches for saddles and their ends with a learned potential, and not DFT (173 atoms): 34 s on one shared H100.", "a run of our DFT code that needed more memory (173 atoms): 415 s on 16 vCPUs (Intel Xeon).", "rev-vdW-DF2 single point on a slab in our DFT code, with a search for lower electronic states (173 atoms): 279 s on 32 vCPUs (AMD EPYC).", "rev-vdW-DF2 force constants of an adsorbate by finite differences in our DFT code, 5 runs (173 atoms): 1,261 to 1,940 s each on 16 vCPUs (AMD EPYC, Intel Xeon)."]}